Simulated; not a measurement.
{"about": "The threshold displacement energy is the least kinetic energy that one atom of a crystal has to be given for a defect to be left behind. It decides which ions and electrons damage the crystal in plasma etching, ion implantation and electron microscopy, and it depends strongly on the direction of the kick.", "case": "W, bonded to 6 S, in WS2 (2H structure), kicked in one direction (random direction 3, along [1 −0.71 −0.29 −0.73], 24° from pointing at a bonded neighbour)", "series": ["Displacing W, bonded to 6 S, in WS2 (2H structure), as the kick's direction (indexed in hexagonal axes) changes", "Displacing an atom A, bonded to 6 X, in crystals AX2 of the 2H structure, with the kick's direction fixed (random direction 3, along [1 −0.71 −0.29 −0.73], 24° from pointing at a bonded neighbour), as the crystal changes"], "method": "Born–Oppenheimer molecular dynamics in r²SCAN, in VASP (plane waves to 300 eV, the PAW files W_sv, S, the Γ point alone, no spin, and Gaussian smearing of 0.1 eV), in a cell of 150 atoms at the lattice constants of r²SCAN+rVV10. One atom of the relaxed crystal is given the kick, and our own velocity Verlet integrator moves the atoms on VASP's forces. Friction on the half of the atoms that lie farthest from the kick stands in for the rest of the crystal. A trajectory ends once every atom is back on a site of its own element, though not necessarily its first one, or once the damage has stopped changing. What is left is then relaxed, and counts as damage if an atom is still out of place and the cell lies over 0.5 eV above the perfect one. The kick is raised in strides of 20%, or more while no atom gets far, and the first stride that leaves damage is halved. Where an atom first went over 1.8 bonds and came back, at under two thirds of the threshold, the kicks 9.5% on either side are tried too. This is the bulk crystal, in which the next layer stops an atom that would leave a monolayer.", "limits": "The nuclei are classical and start at rest, with no thermal or zero-point motion, which would blur the threshold. The electrons stay in their lowest state without spin, so excited states and doping play no part. The cell as a whole is neutral, though a vacancy and an interstitial in it can take opposite charges. Damage counts as lasting if it's still there at the end, however small the barrier to its healing, so much of it may not survive at room temperature. A stronger kick doesn't always leave more damage, and a narrow window of damage can be missed between the kicks that were tried, or below them.", "tests_of_the_method": "The cell's size, the friction and the rules for ending a trajectory were tested without DFT, on 180 thresholds in eight classical models of Si, diamond, SiC, GaN, CdTe, quartz and MgO, against longer runs in cells of about 4,000 atoms with no friction, and with the damage relaxed in both. Of the thresholds for any damage, 60% were the same and 86% within 20%, but 8% differed by over a factor of 1.5, and those for a vacancy and an interstitial did about as well. In the same models a search in steps of 9.5% found a lower window of damage in a tenth of the cases, a median 30% lower. The PAW files' errors at short range are from two free atoms' energy in r²SCAN, in VASP at 400 eV, less that with all electrons, in PySCF. Of 24 relaxed vacancy–interstitial pairs that were drawn at random (in Al2O3, AlN, GaAs, Ge, MgO, Si3N4, SiC, SiGe, SiO2), and run for 0.5 ps at about 250 K, 24 lasted. ", "lab_check": "In crystals of this sort these thresholds haven't been checked against measurements. In oxides, the same method's least thresholds for O came out 60% and 72% under two measured ones.", "crystal_in_r²SCAN": {"name": "WS2 (2H structure)", "axes_in_which_directions_are_indexed_Å": {"a": [3.173, 0.0, 0.0], "b": [-1.587, 2.748, 0.0], "c": [0.0, 0.0, 12.453]}, "volume_per_atom_Å³": 18.1, "masses_Da": {"W": 183.84, "S": 32.06}, "shortest_distance_between_the_supercell's_images_Å": 15.0, "the_struck_atom's_bonds_Å": {"S": [2.41, 2.41, 2.41, 2.41, 2.41, 2.41]}, "note": "The cell, and so its axes and volume, are r²SCAN+rVV10's.", "the_struck_atom's_Bader_charge": 1.36, "mean_Bader_charges": {"W": 1.37, "S": -0.68}}, "direction": {"name": "random direction 3, along [1 −0.71 −0.29 −0.73], 24° from pointing at a bonded neighbour", "unit_vector": [0.459, -0.111, -0.881], "atoms_near_its_line": [{"element": "S", "ahead_Å": 0.75, "aside_Å": 2.29}, {"element": "S", "ahead_Å": 1.17, "aside_Å": 2.1}, {"element": "S", "ahead_Å": 2.21, "aside_Å": 0.96}, {"element": "S", "ahead_Å": 4.11, "aside_Å": 2.2}]}, "threshold_displacement_energy_in_r²SCAN": {"for_any_lasting_damage": {"eV": 18.0, "between_eV": [17.2, 18.8]}, "for_a_vacancy_and_an_interstitial": {"eV": 18.0, "between_eV": [17.2, 18.8]}, "about": "Each is the middle of the two kicks that it lies between. The second needs an empty site: one that is left over when as many sites as possible are each given an atom of their own, within 0.8 of their shortest bond, or 0.65 for an atom of another element that has a nearer site. The second is usually sought up to three times the first, or 153 eV. The first also counts switched bonds and swapped atoms, if they cost over 0.5 eV. Either counts damage among any of the crystal's elements, and not only the struck one."}, "kicks_tried_in_r²SCAN": [{"kick_eV": 6.91, "outcome": "no damage: the crystal healed", "farthest_move_of_the_struck_atom_Å": 0.89, "most_kinetic_energy_of_another_atom_eV": 1.4, "fs": 54, "steps": 14, "drift_in_energy_as_percent_of_the_kick": 0.5}, {"kick_eV": 11.9, "outcome": "no damage: the crystal healed", "farthest_move_of_the_struck_atom_Å": 1.55, "most_kinetic_energy_of_another_atom_eV": 2.7, "fs": 289, "steps": 67, "drift_in_energy_as_percent_of_the_kick": 0.8}, {"kick_eV": 17.2, "outcome": "no damage: the crystal healed", "farthest_move_of_the_struck_atom_Å": 2.86, "most_kinetic_energy_of_another_atom_eV": 3.9, "fs": 446, "steps": 104, "drift_in_energy_as_percent_of_the_kick": 0.5}, {"kick_eV": 18.8, "outcome": "damage (empty sites: 1 W; atoms between sites or sharing one: 1 S and 1 W)", "farthest_move_of_the_struck_atom_Å": 3.38, "most_kinetic_energy_of_another_atom_eV": 4.3, "stored_energy_eV": 9.56, "fs": 768, "steps": 166, "drift_in_energy_as_percent_of_the_kick": -2.1}, {"kick_eV": 20.6, "outcome": "damage (empty sites: 1 W; atoms between sites or sharing one: 1 W)", "farthest_move_of_the_struck_atom_Å": 3.62, "most_kinetic_energy_of_another_atom_eV": 4.8, "stored_energy_eV": 9.53, "fs": 792, "steps": 169, "drift_in_energy_as_percent_of_the_kick": -0.4}], "course_of_the_weakest_damaging_kick_in_r²SCAN": {"kick_eV": 18.8, "columns": ["fs", "the struck atom's distance from its site, Å", "its kinetic energy, eV", "the cell's potential energy, eV"], "rows": [[10.43, 0.45, 15.8, 2.77], [13.19, 0.56, 14.17, 3.96], [19.23, 0.78, 10.49, 5.5], [29.25, 1.07, 6.83, 6.51], [41.56, 1.38, 5.46, 9.83], [62.91, 1.88, 5.03, 11.49], [93.7, 2.48, 2.05, 12.4], [143.96, 3.06, 0.84, 15.11], [209.13, 3.34, 0.77, 14.94], [313.54, 3.22, 0.23, 13.8], [471.11, 2.98, 0.46, 12.46], [704.22, 3.08, 0.08, 12.42]], "highest_potential_energy": {"eV": 15.98, "as_percent_of_the_kick": 85, "fs": 184.2, "the_struck_atom's_distance_from_its_site_Å": 3.29}, "most_kinetic_energy_of_another_atom": {"element": "S", "eV": 4.27, "fs": 27.0}, "closest_approaches_Å": {"S–S": 2.21, "S–W": 1.87, "W–W": 2.36}, "error_of_the_PAW_files_for_two_free_atoms_that_close_as_percent_of_the_kick": {"S–W": -0.1, "W–W": 0.4}}, "what_it_leaves_in_r²SCAN": {"kick_eV": 18.8, "the_struck_atom_ends": "sharing a site of S with an atom of S, 3.0 Å from its start", "empty_sites": [{"element": "W", "from_the_struck_atom's_site_Å": 0.0}], "atoms_out_of_place": 2, "those_atoms": [{"atom": "the struck W (number 0)", "moved_Å": 3.0, "nearest_site": "S", "from_that_site_Å": 1.69, "from_the_nearest_empty_site_or_its_periodic_image_Å": 3.0, "shares_that_site_with_number": 4, "neighbours_Å": [["S", 2.13], ["S", 2.28], ["S", 2.29], ["S", 2.67], ["W", 2.67], ["S", 3.05], ["W", 3.16], ["S", 3.23]]}, {"atom": "another S (number 4)", "moved_Å": 0.68, "nearest_site": "S", "from_that_site_Å": 0.68, "from_the_nearest_empty_site_or_its_periodic_image_Å": 2.5, "shares_that_site_with_number": 0, "neighbours_Å": [["W", 2.13], ["W", 2.36], ["W", 3.05]]}], "atoms_that_took_a_like_atom's_site": 0, "stored_energy_eV": 9.56, "stored_as_percent_of_the_kick": 51}, "energies_by_method": {"about": "Single points in VASP, without spin, on the r²SCAN structures from the kick of 18.8 eV, each less the perfect cell's energy in the same method. They show how far the methods agree on the energies behind the threshold, and aren't thresholds themselves.", "potential_energy_of_its_highest_frame": {"r²SCAN": {"eV": 15.98}, "PBEsol": {"eV": 14.99, "percent_over_r²SCAN": -6.2}, "RPBE": {"eV": 15.45, "percent_over_r²SCAN": -3.3}, "HSE06": {"eV": 16.87, "percent_over_r²SCAN": 5.6}, "with_other_settings": {"r²SCAN on four k-points": {"eV": 15.98, "percent_over_r²SCAN": 0.0}}, "the_methods_agree_on_its_sign": true}, "energy_stored_in_the_relaxed_damage": {"r²SCAN": {"eV": 9.56}, "PBEsol": {"eV": 9.27, "percent_over_r²SCAN": -3.1}, "RPBE": {"eV": 9.42, "percent_over_r²SCAN": -1.5}, "HSE06": {"eV": 10.27, "percent_over_r²SCAN": 7.3}, "with_other_settings": {"r²SCAN on four k-points": {"eV": 9.57, "percent_over_r²SCAN": 0.1}}, "the_methods_agree_on_its_sign": true}, "spin": "In r²SCAN, a start from parallel moments on the atoms around the damage finds no lower state with spin."}, "projectiles_from_r²SCAN's_threshold_for_any_damage": {"about": "The least energy with which each could hand a free atom of this element 18.0 eV, in one head-on collision. These aren't a real ion's thresholds: it loses energy on its way in and pushes on several atoms at once, but in a compound can hand on more by way of another element's atom.", "ions_eV": {"H": 830.0, "He": 216.0, "B": 85.8, "F": 53.0, "Ar": 30.7, "As": 21.9, "Xe": 18.5}, "electron_keV": 832.0}, "structures": {"about": "Lengths are in Å, positions are Cartesian, and atoms are counted from 0.", "primitive_cell": {"symbols": ["W", "W", "S", "S", "S", "S"], "cell": [[3.1731, 0.0, 0.0], [-1.5865, 2.748, 0.0], [0.0, 0.0, 12.4532]], "positions": [[0.0, 1.832, 3.1133], [1.5865, 0.916, 9.3399], [0.0, 1.832, 7.7764], [1.5865, 0.916, 4.6768], [1.5865, 0.916, 1.5498], [0.0, 1.832, 10.9034]]}, "struck_atom_of_the_primitive_cell": 0, "supercell_in_primitive_vectors": [[3, 2, -1], [2, 3, 1], [5, 0, 0]], "struck_atom_of_the_supercell": {"number": 0, "starts_at": [0.0, 1.832, 3.114]}, "supercell_after_the_kick_of_18.8_eV": {"symbols": ["W", "W", "S", "S", "S", "S", "W", "W", "S", "S", "S", "S", "W", "W", "S", "S", "S", "S", "W", "W", "S", "S", "S", "S", "W", "W", "S", "S", "S", "S", "W", "W", "S", "S", "S", "S", "W", "W", "S", "S", "S", "S", "W", "W", "S", "S", "S", "S", "W", "W", "S", "S", "S", "S", "W", "W", "S", "S", "S", "S", "W", "W", "S", "S", "S", "S", "W", "W", "S", "S", "S", "S", "W", "W", "S", "S", "S", "S", "W", "W", "S", "S", "S", "S", "W", "W", "S", "S", "S", "S", "W", "W", "S", "S", "S", "S", "W", "W", "S", "S", "S", "S", "W", "W", "S", "S", "S", "S", "W", "W", "S", "S", "S", "S", "W", "W", "S", "S", "S", "S", "W", "W", "S", "S", "S", "S", "W", "W", "S", "S", "S", "S", "W", "W", "S", "S", "S", "S", "W", "W", "S", "S", "S", "S", "W", "W", "S", "S", "S", "S"], "cell": [[6.3462, 5.4959, -12.4532], [1.5865, 8.2439, 12.4532], [15.8654, 0.0, 0.0]], "positions": [[1.83, 2.42, 0.8], [1.58, 0.92, 9.33], [0.0, 1.83, 7.76], [1.59, 0.97, 4.42], [1.11, 0.48, 1.32], [0.0, 1.84, 10.89], [3.17, 1.91, 3.06], [4.75, 0.92, 9.33], [3.17, 1.83, 7.76], [4.78, 0.91, 4.64], [4.78, 0.93, 1.54], [3.17, 1.84, 10.89], [1.68, 4.67, 3.01], [3.17, 3.67, 9.33], [1.58, 4.58, 7.76], [3.19, 3.68, 4.61], [3.4, 3.99, 1.38], [1.58, 4.58, 10.89], [6.38, 1.83, 3.11], [7.93, 0.92, 9.33], [6.34, 1.84, 7.77], [7.93, 0.89, 4.68], [7.96, 0.9, 1.56], [6.34, 1.83, 10.89], [4.86, 4.6, 3.13], [6.34, 3.67, 9.34], [4.76, 4.59, 7.78], [6.4, 3.63, 4.7], [6.45, 3.67, 1.57], [4.75, 4.57, 10.9], [3.21, 7.34, 3.14], [4.76, 6.42, 9.35], [3.17, 7.34, 7.78], [4.8, 6.4, 4.72], [4.85, 6.46, 1.6], [3.16, 7.31, 10.9], [9.53, 1.81, 3.13], [11.11, 0.93, 9.33], [9.52, 1.84, 7.77], [11.09, 0.87, 4.7], [11.09, 0.87, 1.58], [9.51, 1.84, 10.89], [8.0, 4.56, 3.15], [9.52, 3.67, 9.34], [7.93, 4.6, 7.79], [9.59, 3.63, 4.7], [9.58, 3.64, 1.58], [7.93, 4.57, 10.91], [6.41, 7.32, 3.18], [7.93, 6.42, 9.36], [6.35, 7.35, 7.81], [8.0, 6.38, 4.73], [7.99, 6.4, 1.61], [6.34, 7.31, 10.93], [4.78, 10.04, 3.16], [6.34, 9.16, 9.4], [4.76, 10.07, 7.84], [6.37, 9.14, 4.74], [6.38, 9.13, 1.61], [4.68, 10.11, 10.97], [12.71, 1.72, 3.14], [14.28, 0.93, 9.33], [12.69, 1.84, 7.76], [14.26, 0.84, 4.67], [14.19, 0.84, 1.58], [12.7, 1.85, 10.89], [11.18, 4.54, 3.13], [12.69, 3.67, 9.33], [11.1, 4.59, 7.78], [12.82, 3.61, 4.65], [12.77, 3.59, 1.58], [11.11, 4.58, 10.9], [9.58, 7.29, 3.16], [11.1, 6.42, 9.35], [9.51, 7.34, 7.8], [11.18, 6.37, 4.69], [11.15, 6.37, 1.57], [9.52, 7.33, 10.92], [7.96, 10.03, 3.17], [9.51, 9.16, 9.37], [7.91, 10.07, 7.82], [9.58, 9.13, 4.72], [9.55, 9.11, 1.59], [7.94, 10.09, 10.94], [6.33, 12.77, 3.16], [7.93, 11.91, 9.35], [6.34, 12.82, 7.78], [7.96, 11.9, 4.69], [7.88, 11.77, 1.58], [6.35, 12.85, 10.9], [14.37, 4.56, 3.08], [15.86, 3.67, 9.32], [14.28, 4.59, 7.76], [15.96, 3.59, 4.43], [15.99, 3.84, 1.3], [14.28, 4.58, 10.89], [12.73, 7.31, 3.11], [14.28, 6.41, 9.33], [12.68, 7.33, 7.78], [14.33, 6.37, 4.64], [14.32, 6.41, 1.54], [12.7, 7.33, 10.9], [11.15, 10.05, 3.13], [12.69, 9.16, 9.34], [11.09, 10.08, 7.79], [12.74, 9.14, 4.68], [12.72, 9.14, 1.55], [11.11, 10.08, 10.91], [9.53, 12.73, 3.08], [11.1, 11.91, 9.34], [9.51, 12.82, 7.78], [11.14, 11.91, 4.67], [11.14, 11.84, 1.54], [9.52, 12.84, 10.9], [15.92, 7.33, 3.1], [17.44, 6.41, 9.33], [15.86, 7.33, 7.77], [17.49, 6.4, 4.67], [17.52, 6.52, 1.51], [15.86, 7.32, 10.9], [14.3, 10.06, 3.11], [15.85, 9.16, 9.34], [14.27, 10.08, 7.78], [15.88, 9.14, 4.67], [15.9, 9.16, 1.55], [14.27, 10.08, 10.9], [12.7, 12.81, 3.08], [14.27, 11.91, 9.33], [12.68, 12.82, 7.77], [14.28, 11.9, 4.66], [14.3, 11.89, 1.54], [12.69, 12.83, 10.9], [17.47, 10.06, 3.13], [19.01, 9.16, 9.36], [17.45, 10.08, 7.78], [19.05, 9.15, 4.71], [19.08, 9.16, 1.58], [17.43, 10.1, 10.9], [15.88, 12.8, 3.11], [17.44, 11.92, 9.33], [15.86, 12.83, 7.77], [17.44, 11.88, 4.7], [17.47, 11.88, 1.56], [15.85, 12.83, 10.89], [19.03, 12.78, 3.14], [20.62, 11.93, 9.36], [19.04, 12.83, 7.78], [20.61, 11.87, 4.71], [20.62, 11.85, 1.59], [19.03, 12.85, 10.89]]}}, "run_times": ["r²SCAN+rVV10 relaxation of the crystal's own cell in VASP (6 atoms): 355 s on 16 vCPUs (AMD EPYC).", "r²SCAN relaxation in VASP (150 atoms): 372 s on 32 vCPUs (AMD EPYC).", "a leg of a r²SCAN trajectory in VASP, 6 runs (150 atoms): 755 to 7,249 s each on 32 vCPUs (AMD EPYC, Intel Xeon).", "r²SCAN relaxation after a trajectory, in VASP, 2 runs (150 atoms): 845 to 945 s each on 32 vCPUs (AMD EPYC, Intel Xeon).", "single points in VASP (r²SCAN, PBEsol, RPBE), 3 runs (150 atoms): 220 to 300 s each on 32 vCPUs (AMD EPYC, Intel Xeon).", "single point in VASP (r²SCAN), 4 runs (150 atoms): 340 to 1,258 s each on 32 vCPUs (AMD EPYC, Intel Xeon).", "single points in VASP (r²SCAN, HSE06), 3 runs (150 atoms): 2,917 to 3,449 s each on 32 vCPUs (AMD EPYC).", "r²SCAN single point in VASP, with Bader's charges by critic2 (150 atoms): 208 s on 32 vCPUs (Intel Xeon)."]}